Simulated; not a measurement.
{"series": "Binding of CH₂N₅⁻, to give Pt(II) with n × 5-aminotetrazolate, at a net charge of +2 − n", "what_changes": "the number of ligands, n", "about": "These values are gathered from the members' own records, and the series may have further members that aren't given here. A pair of members is compared in the methods that have both. The methods disagree on it if two put it in opposite orders, each by more than any stated margin, and it's otherwise too close to tell if one is within that margin. Signs are counted likewise. A percentage is null where the mean size is within the margin. Agreement between methods doesn't show that they're right.", "quantities": [{"quantity": "log₁₀ K of binding, with 12 outer waters", "methods_and_checks": ["Single points in def2-TZVPD and SMD water, with any CCSD(T) in a local approximation (DLPNO) and near its basis limit, on B3LYP-D4's structures and vibrations of the lowest forms that a learned potential proposed, at 25 °C. Any CCSD(T) has ωB97M-V's outer waters. All methods share their arrangements, which scatter by about 6 kJ/mol a solute, so small differences between members may be chance. Against 553 binding constants that were measured, or follow from measured constants, ωB97M-V's values with 12 outer waters were 2.5 powers of ten off on average (50% of their mean size), with a mean error of +1.8. The other methods' average misses were: PBE0-D3(BJ) 3.3, r²SCAN-D4 2.9, CCSD(T) 2.5 (on 131). Between like-charged cases that differ only in the ion or the ligand, the 2741 changes were off by 67% of their measured mean size, and 92% of the 1754 of a power of ten or more had the right sign. Within one oxidation state, the 2708 changes were off by 67% of their measured mean size, and 92% of the 1736 of a power of ten or more had the right sign. The check of ωB97M-V, whose marks were 2 powers of ten, 50% and 85%, was missed."], "members": [{"member": "n = 1", "note": "[Pt(H₂O)₄]²⁺ + CH₂N₅⁻ ⇌ [Pt(CH₃N₅)(OH)(H₂O)₂]⁺ + H₂O.", "ωB97M-V": 11.9, "PBE0-D3(BJ)": 13.1, "r²SCAN-D4": 13.7, "CCSD(T)": 12.4}, {"member": "n = 2", "note": "[Pt(CH₃N₅)(OH)(H₂O)₂]⁺ + CH₂N₅⁻ ⇌ [Pt(CH₂N₅)₂(H₂O)₂] + H₂O.", "ωB97M-V": 12.4, "PBE0-D3(BJ)": 12.3, "r²SCAN-D4": 12.1, "CCSD(T)": 13.7}], "agreement": {"margin": 0.5, "all methods": {"on_each_member's_sign": {"agree": 2, "disagree": 0}, "on_each_pair's_order": {"agree": 0, "disagree": 1}}, "PBE0-D3(BJ) against ωB97M-V": {"on_each_member's_sign": {"agree": 2, "disagree": 0}, "on_each_pair's_order": {"agree": 0, "disagree": 0, "too_close_to_tell": 1}, "mean_difference": 0.55, "mean_absolute_difference_as_percent_of_the_mean_size": 5.3, "mean_absolute_difference_in_changes_between_members_as_percent_of_their_mean_size": null}, "r²SCAN-D4 against ωB97M-V": {"on_each_member's_sign": {"agree": 2, "disagree": 0}, "on_each_pair's_order": {"agree": 0, "disagree": 0, "too_close_to_tell": 1}, "mean_difference": 0.75, "mean_absolute_difference_as_percent_of_the_mean_size": 8.6, "mean_absolute_difference_in_changes_between_members_as_percent_of_their_mean_size": null}, "CCSD(T) against ωB97M-V": {"on_each_member's_sign": {"agree": 2, "disagree": 0}, "on_each_pair's_order": {"agree": 0, "disagree": 0, "too_close_to_tell": 1}, "mean_difference": 0.9, "mean_absolute_difference_as_percent_of_the_mean_size": 7.4, "mean_absolute_difference_in_changes_between_members_as_percent_of_their_mean_size": null}}}, {"quantity": "log₁₀ K of binding, with no outer waters", "methods_and_checks": ["Single points in def2-TZVPD and SMD water, with any CCSD(T) in a local approximation (DLPNO) and near its basis limit, on B3LYP-D4's structures and vibrations of the lowest forms that a learned potential proposed, at 25 °C. Each species' form was chosen by ωB97M-V, allowing for outer waters, and so needn't be its lowest without them, or in another method. Against 553 binding constants that were measured, or follow from measured constants, ωB97M-V's values with no outer waters were 9.3 powers of ten off on average (185% of their mean size), with a mean error of +9.3. The other methods' average misses were: PBE0-D3(BJ) 10.0, r²SCAN-D4 10.1, LC-ωPBE-D3(BJ) 10.4, CCSD(T) 9.1 (on 188). Between like-charged cases that differ only in the ion or the ligand, the 2741 changes were off by 121% of their measured mean size, and 93% of the 1754 of a power of ten or more had the right sign. Within one oxidation state, the 2708 changes were off by 120% of their measured mean size, and 93% of the 1736 of a power of ten or more had the right sign. The check of ωB97M-V, whose marks were 2 powers of ten, 50% and 85%, was missed."], "members": [{"member": "n = 1", "note": "[Pt(H₂O)₄]²⁺ + CH₂N₅⁻ ⇌ [Pt(CH₃N₅)(OH)(H₂O)₂]⁺ + H₂O.", "ωB97M-V": 21.4, "PBE0-D3(BJ)": 25.0, "r²SCAN-D4": 25.6, "LC-ωPBE-D3(BJ)": 23.8, "CCSD(T)": 21.8}, {"member": "n = 2", "note": "[Pt(CH₃N₅)(OH)(H₂O)₂]⁺ + CH₂N₅⁻ ⇌ [Pt(CH₂N₅)₂(H₂O)₂] + H₂O.", "ωB97M-V": 12.9, "PBE0-D3(BJ)": 14.7, "r²SCAN-D4": 14.3, "LC-ωPBE-D3(BJ)": 13.7, "CCSD(T)": 14.2}], "agreement": {"margin": 0.5, "all methods": {"on_each_member's_sign": {"agree": 2, "disagree": 0}, "on_each_pair's_order": {"agree": 1, "disagree": 0}}, "PBE0-D3(BJ) against ωB97M-V": {"on_each_member's_sign": {"agree": 2, "disagree": 0}, "on_each_pair's_order": {"agree": 1, "disagree": 0}, "mean_difference": 2.7, "mean_absolute_difference_as_percent_of_the_mean_size": 15.7, "mean_absolute_difference_in_changes_between_members_as_percent_of_their_mean_size": 21.2}, "r²SCAN-D4 against ωB97M-V": {"on_each_member's_sign": {"agree": 2, "disagree": 0}, "on_each_pair's_order": {"agree": 1, "disagree": 0}, "mean_difference": 2.8, "mean_absolute_difference_as_percent_of_the_mean_size": 16.3, "mean_absolute_difference_in_changes_between_members_as_percent_of_their_mean_size": 32.9}, "LC-ωPBE-D3(BJ) against ωB97M-V": {"on_each_member's_sign": {"agree": 2, "disagree": 0}, "on_each_pair's_order": {"agree": 1, "disagree": 0}, "mean_difference": 1.6, "mean_absolute_difference_as_percent_of_the_mean_size": 9.3, "mean_absolute_difference_in_changes_between_members_as_percent_of_their_mean_size": 18.8}, "CCSD(T) against ωB97M-V": {"on_each_member's_sign": {"agree": 2, "disagree": 0}, "on_each_pair's_order": {"agree": 1, "disagree": 0}, "mean_difference": 0.85, "mean_absolute_difference_as_percent_of_the_mean_size": 5.0, "mean_absolute_difference_in_changes_between_members_as_percent_of_their_mean_size": 10.6}}}, {"quantity": "the product's shortest bond from the centre to that ligand, in Å", "methods_and_checks": ["B3LYP-D4 in C-PCM water, with no outer waters. Each species' form was chosen by ωB97M-V, allowing for outer waters, and so needn't be its lowest without them, or in another method."], "members": [{"member": "n = 1", "note": "In [Pt(CH₃N₅)(OH)(H₂O)₂]⁺.", "B3LYP-D4": 1.994}, {"member": "n = 2", "note": "In [Pt(CH₂N₅)₂(H₂O)₂].", "B3LYP-D4": 1.993}]}]}